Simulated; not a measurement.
{"material": "amorphous Hf₀.₆Sc₀.₄O₁.₃₁N₀.₃₃ on 4H-SiC", "family": "amorphous insulators on GaN and silicon carbide", "design": {"channel": "4H-SiC", "host": "Hf", "guest": "Sc", "share": 0.4, "nitrogen": 0.2}, "what": "one cell of amorphous Hf₀.₆Sc₀.₄O₁.₃₁N₀.₃₃", "formula": "Hf24Sc16N14O51", "method": "Quenched from the melt with the learned potential PET-MAD, which also gave the vibrations, and relaxed with its cell in r²SCAN (our DFT code). The gap with vibrations is from one snapshot, so its difference from the gap at rest is noisy. A gap is at Γ. It passes over one filled level for every 20 anions, and up to as many empty ones that are spread over fewer than ten atoms. The optical permittivity is from r²SCAN in VASP.", "check_against_measurements": {"summary": "Barriers for holes were compared with 18 photoemission values from three groups, mostly of simple oxides on GaN. A change of insulator within one group's values was 0.63 eV off, against 1.03 eV for predicting no change, but among the metal oxides alone it was hardly better than predicting no change. Barriers for electrons failed the same check (1.6 eV off, no better than no change), and oxynitrides, the interface's own dipole and the other properties are unchecked.", "properties": {"barrier for holes": {"bar": "missed, with an error in a change of 0.63 eV, where 0.5 was allowed and predicting no change gives 1.03", "least_change_taken_as_resolved": "0.65 eV"}}, "failed": {"barrier for electrons": "an error in a change of 1.63 eV, against a bar of 0.50 and 1.60 for predicting no change"}}, "known_limit": "Against 12 measured cases on GaN and SiC, ten of this method's conduction edges were within about 0.8 eV, as often high as low. MgO's was about 3 eV too low, and that of an oxide of Al and Ti 1.5 eV too high. So a change in the barrier for electrons between insulators was no better than predicting none.", "caveats": ["By our own rule, a cell is partly crystallised if its cations' strongest Bragg peak is over half a perfect crystal's. Glassy ones have 0.15 to 0.4 of it, and some lie between.", "The hybrid's gaps of these glasses can miss those of real films by about 2 eV either way. Silica's is 9.9 eV against a measured 8.9 (Afanas'ev and Stesmans, 2000), and MgO's barriers on GaN are 2.3 eV for holes and 0.1 for electrons, against a measured 1.2 and 2.8 (Supardan and colleagues, 2019)."], "quench_ps": 13.8, "partly_crystallised": false, "density_g_cm3": 7.273, "optical_permittivity_zz": 4.797, "gap_ev": {"r2scan": 3.253, "hse06": 4.13, "dielectric_dependent_pbe0": 4.536, "dielectric_dependent_pbe0_with_vibrations": 4.187}, "cations": {"Hf": {"anions_around": 6.125, "median_bond_angstrom": 2.12}, "Sc": {"anions_around": 6.0, "median_bond_angstrom": 2.142}}, "largest_force_left_ev_angstrom": 0.04, "structure_from_learned_potential": {"lattice_angstrom": [[11.117, 0.0, 0.0], [0.0, 11.117, 0.0], [0.0, 0.0, 11.117]], "sites_fractional": [["O", 0.9232, 0.6836, 0.6993], ["Hf", 0.0858, 0.7928, 0.6874], ["Sc", 0.1652, 0.7755, 0.3587], ["Sc", 0.3126, 0.3463, 0.994], ["Hf", 0.4026, 0.8459, 0.578], ["Hf", 0.895, 0.6485, 0.5183], ["N", 0.038, 0.8423, 0.2314], ["O", 0.7288, 0.2246, 0.1465], ["O", 0.0441, 0.0416, 0.4142], ["N", 0.4677, 0.9824, 0.1338], ["O", 0.5466, 0.9601, 0.3889], ["O", 0.4802, 0.9985, 0.6375], ["Sc", 0.5541, 0.543, 0.961], ["Sc", 0.603, 0.1099, 0.5158], ["O", 0.8982, 0.1011, 0.85], ["Sc", 0.8707, 0.1264, 0.0397], ["Hf", 0.8628, 0.676, 0.874], ["Sc", 0.7704, 0.385, 0.0203], ["Hf", 0.8078, 0.2058, 0.3156], ["Hf", 0.3752, 0.323, 0.5162], ["O", 0.393, 0.694, 0.6747], ["O", 0.0181, 0.9758, 0.6606], ["O", 0.2515, 0.0645, 0.235], ["N", 0.7111, 0.0182, 0.0364], ["N", 0.7376, 0.8067, 0.8396], ["Hf", 0.0319, 0.3558, 0.1271], ["Hf", 0.3757, 0.8198, 0.046], ["O", 0.7818, 0.989, 0.6083], ["O", 0.3789, 0.5112, 0.9717], ["Sc", 0.4172, 0.5687, 0.3618], ["N", 0.0252, 0.227, 0.6239], ["O", 0.0216, 0.9995, 0.0378], ["Sc", 0.18, 0.0647, 0.5389], ["O", 0.5642, 0.5013, 0.7768], ["O", 0.1796, 0.1295, 0.8462], ["Hf", 0.8578, 0.7972, 0.2461], ["O", 0.19, 0.2345, 0.0887], ["Hf", 0.5917, 0.1174, 0.9272], ["Sc", 0.8034, 0.3876, 0.5172], ["O", 0.868, 0.6343, 0.3208], ["O", 0.9229, 0.3109, 0.3964], ["O", 0.5274, 0.9458, 0.8711], ["N", 0.4048, 0.3773, 0.3352], ["Sc", 0.5559, 0.3167, 0.2333], ["Hf", 0.1695, 0.2719, 0.7281], ["O", 0.7691, 0.1903, 0.5065], ["O", 0.2275, 0.7289, 0.9903], ["O", 0.7319, 0.5607, 0.5554], ["O", 0.7539, 0.5464, 0.9288], ["Hf", 0.8438, 0.159, 0.6829], ["O", 0.5934, 0.614, 0.3385], ["O", 0.6277, 0.3031, 0.9261], ["O", 0.0191, 0.6247, 0.9597], ["O", 0.2987, 0.1665, 0.6559], ["O", 0.1255, 0.3707, 0.2895], ["Hf", 0.2711, 0.2656, 0.2653], ["O", 0.7854, 0.3333, 0.6933], ["Hf", 0.3766, 0.9363, 0.2966], ["Hf", 0.0486, 0.0141, 0.856], ["O", 0.6201, 0.4619, 0.1234], ["O", 0.8018, 0.8094, 0.4386], ["O", 0.1685, 0.6368, 0.7393], ["Hf", 0.5632, 0.6045, 0.6323], ["O", 0.288, 0.953, 0.9535], ["N", 0.676, 0.8315, 0.2156], ["N", 0.0332, 0.7842, 0.5074], ["O", 0.8771, 0.4458, 0.1587], ["O", 0.9713, 0.4897, 0.5213], ["O", 0.8209, 0.0148, 0.3132], ["O", 0.248, 0.9035, 0.6878], ["Hf", 0.6476, 0.9186, 0.7242], ["Sc", 0.7377, 0.5226, 0.2567], ["Hf", 0.2716, 0.5723, 0.598], ["Sc", 0.0652, 0.0306, 0.2298], ["O", 0.4105, 0.1709, 0.9076], ["N", 0.2368, 0.2131, 0.4357], ["O", 0.5288, 0.7216, 0.0088], ["O", 0.8549, 0.769, 0.0565], ["N", 0.6623, 0.1233, 0.7593], ["N", 0.304, 0.7974, 0.2136], ["O", 0.6076, 0.1639, 0.3312], ["O", 0.706, 0.3771, 0.3518], ["O", 0.9251, 0.2933, 0.9874], ["Hf", 0.9203, 0.9405, 0.4948], ["Hf", 0.6367, 0.0148, 0.214], ["Hf", 0.0828, 0.3368, 0.473], ["Sc", 0.3233, 0.0941, 0.0597], ["N", 0.439, 0.5082, 0.5374], ["O", 0.5318, 0.2609, 0.5836], ["O", 0.4322, 0.7635, 0.4144], ["O", 0.1648, 0.4619, 0.0655], ["N", 0.2191, 0.3998, 0.595], ["O", 0.9614, 0.1809, 0.1972], ["Hf", 0.6764, 0.8382, 0.0093], ["Hf", 0.1879, 0.5694, 0.9213], ["N", 0.5944, 0.7898, 0.5935], ["O", 0.2366, 0.6226, 0.4312], ["Hf", 0.6169, 0.7839, 0.3976], ["Sc", 0.3513, 0.037, 0.7887], ["Sc", 0.617, 0.3182, 0.7452], ["Sc", 0.0583, 0.7956, 0.0432], ["O", 0.0284, 0.834, 0.8589], ["O", 0.2104, 0.3963, 0.8486], ["O", 0.4155, 0.2516, 0.1315], ["O", 0.2686, 0.9215, 0.4515]]}, "structure_after_r2scan": {"lattice_angstrom": [[10.907, 0.149, 0.053], [0.149, 11.315, 0.198], [0.053, 0.198, 11.133]], "sites_fractional": [["O", 0.9169, 0.685, 0.703], ["Hf", 0.0793, 0.7971, 0.6904], ["Sc", 0.1648, 0.7773, 0.3639], ["Sc", 0.3192, 0.3466, 0.9887], ["Hf", 0.3985, 0.846, 0.5818], ["Hf", 0.8923, 0.6444, 0.5251], ["N", 0.0335, 0.8394, 0.2353], ["O", 0.7296, 0.2275, 0.1494], ["O", 0.0417, 0.0396, 0.412], ["N", 0.4672, 0.982, 0.1332], ["O", 0.5423, 0.9588, 0.3903], ["O", 0.4763, 0.9949, 0.641], ["Sc", 0.557, 0.5549, 0.9601], ["Sc", 0.6082, 0.1086, 0.5211], ["O", 0.9091, 0.1046, 0.852], ["Sc", 0.874, 0.1314, 0.037], ["Hf", 0.8631, 0.6779, 0.8799], ["Sc", 0.7689, 0.3846, 0.0183], ["Hf", 0.8109, 0.2085, 0.317], ["Hf", 0.3785, 0.3237, 0.5146], ["O", 0.3837, 0.69, 0.6704], ["O", 0.9999, 0.9786, 0.6562], ["O", 0.2482, 0.0664, 0.2354], ["N", 0.7149, 0.023, 0.0396], ["N", 0.7376, 0.8111, 0.8483], ["Hf", 0.0348, 0.355, 0.1219], ["Hf", 0.3727, 0.8252, 0.0484], ["O", 0.7681, 0.9842, 0.5975], ["O", 0.3823, 0.5121, 0.9652], ["Sc", 0.4168, 0.5704, 0.36], ["N", 0.0349, 0.2214, 0.6145], ["O", 0.0233, 0.0006, 0.042], ["Sc", 0.1704, 0.0728, 0.5405], ["O", 0.567, 0.4987, 0.7779], ["O", 0.1796, 0.1328, 0.8424], ["Hf", 0.858, 0.7823, 0.2454], ["O", 0.1942, 0.2378, 0.085], ["Hf", 0.5937, 0.1152, 0.924], ["Sc", 0.8028, 0.3846, 0.5164], ["O", 0.8677, 0.6234, 0.3244], ["O", 0.9226, 0.3171, 0.3918], ["O", 0.5266, 0.9466, 0.8777], ["N", 0.4039, 0.382, 0.3317], ["Sc", 0.5577, 0.318, 0.2311], ["Hf", 0.1697, 0.276, 0.7277], ["O", 0.7769, 0.1871, 0.5057], ["O", 0.2338, 0.7266, 0.9901], ["O", 0.7285, 0.5566, 0.5554], ["O", 0.7544, 0.5473, 0.9273], ["Hf", 0.8516, 0.1443, 0.6792], ["O", 0.5933, 0.619, 0.335], ["O", 0.6386, 0.2917, 0.9238], ["O", 0.0241, 0.6269, 0.9653], ["O", 0.3049, 0.1756, 0.6569], ["O", 0.126, 0.3709, 0.2834], ["Hf", 0.275, 0.2675, 0.2639], ["O", 0.7935, 0.3209, 0.6897], ["Hf", 0.3742, 0.9373, 0.2979], ["Hf", 0.0598, 0.0098, 0.8651], ["O", 0.618, 0.4633, 0.1197], ["O", 0.8018, 0.8017, 0.4371], ["O", 0.1636, 0.6393, 0.7378], ["Hf", 0.5573, 0.601, 0.6324], ["O", 0.2763, 0.9581, 0.9569], ["N", 0.677, 0.8383, 0.2205], ["N", 0.0328, 0.782, 0.5121], ["O", 0.8754, 0.4443, 0.1542], ["O", 0.97, 0.4865, 0.5257], ["O", 0.8175, 0.0195, 0.3186], ["O", 0.2381, 0.9117, 0.6955], ["Hf", 0.6451, 0.9137, 0.7249], ["Sc", 0.7367, 0.5196, 0.2549], ["Hf", 0.2631, 0.569, 0.5936], ["Sc", 0.0636, 0.0277, 0.2301], ["O", 0.4098, 0.1726, 0.9065], ["N", 0.242, 0.2129, 0.434], ["O", 0.5292, 0.7251, 0.0158], ["O", 0.8531, 0.7625, 0.0605], ["N", 0.6657, 0.1179, 0.755], ["N", 0.3018, 0.8029, 0.2158], ["O", 0.6072, 0.1645, 0.3364], ["O", 0.7017, 0.3763, 0.3517], ["O", 0.9288, 0.2969, 0.9843], ["Hf", 0.9133, 0.9371, 0.4864], ["Hf", 0.6399, 0.0205, 0.2188], ["Hf", 0.0842, 0.3397, 0.4679], ["Sc", 0.3229, 0.096, 0.06], ["N", 0.4362, 0.5068, 0.5366], ["O", 0.5398, 0.263, 0.5834], ["O", 0.4282, 0.7634, 0.42], ["O", 0.1695, 0.4583, 0.0578], ["N", 0.2172, 0.3997, 0.5885], ["O", 0.9648, 0.1819, 0.196], ["Hf", 0.6728, 0.8465, 0.0159], ["Hf", 0.1964, 0.5714, 0.9173], ["N", 0.5918, 0.7863, 0.5992], ["O", 0.2332, 0.6184, 0.4248], ["Hf", 0.6143, 0.7833, 0.3989], ["Sc", 0.351, 0.0428, 0.7868], ["Sc", 0.6232, 0.3151, 0.7436], ["Sc", 0.0617, 0.7882, 0.0455], ["O", 0.0237, 0.8349, 0.8635], ["O", 0.218, 0.401, 0.8409], ["O", 0.4222, 0.2488, 0.1314], ["O", 0.2649, 0.9235, 0.4553]]}, "run_times": ["r²SCAN and HSE06 on the channel's crystal in our DFT code (8 atoms): 8 s on 16 vCPUs (Intel Xeon).", "melt, quench and vibrations of the glass with PET-MAD, 6 runs (105 atoms): 1,985 to 2,296 s each on 4 vCPUs (AMD EPYC).", "r²SCAN relaxation of the glass in our DFT code, 6 runs (105 atoms): 165 to 854 s each on 16 vCPUs (AMD EPYC, Intel Xeon).", "levels of the glass in our DFT code, once with HSE06 and twice with dielectric-dependent PBE0, 6 runs (105 atoms): 443 to 799 s each on 16 vCPUs (AMD EPYC, Intel Xeon).", "melt and quench of the insulator on the channel with PET-MAD, 10 runs (279 atoms): 858 to 1,292 s each on 16 vCPUs (AMD EPYC, Intel Xeon).", "r²SCAN relaxation of the stack in our DFT code, 10 runs (375 atoms): 263 to 704 s each on 16 vCPUs (AMD EPYC, Intel Xeon)."]}